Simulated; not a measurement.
{"material": "amorphous SiO₂/largely crystalline HfO₂ with an oxide layer of Bi, at 10.9×10¹⁴ cations/cm²", "family": "thinner and thicker dipole layers between amorphous silica and largely crystalline hafnia", "design": {"dopant": "Bi", "codopant": null, "share": 50, "cations": 12}, "added_cations_1e14_per_cm2": {"Bi": 10.88}, "method": "Learned potentials made this structure. NEP89 quenched the two films, and PET-MAD relaxed them, and then, with every mass set to 25 u, melted the middle of the stack at 5000 K, held it at 3200 K for 4.5 ps, cooled it to 1400 K in 9 ps and then to 100 K, and relaxed it. r²SCAN at 500 eV (PAW, Γ point, dipole correction) then relaxed it for up to 12 steps, towards 0.12 eV/Å. Atoms tagged 0 stayed where the potentials put them, and those tagged 2 moved as one body. The undoped stacks' and crystalline oxides' values were calculated beforehand in the DFT code, with the same PAW files. A threshold shift is the vacuum step of a blank, which is the same stack with a layer of HfO₂, less this stack's. The blank's layer has as many cations as this one. What HSE06 adds to the blank is taken from a blank with eight. No cell was tested for whether bonds still join the silica to the hafnia.", "check_against_measurements": "At this dose the method failed its check. With La, Al and Y, mean shifts from the blank were 0.37 V off, where predicting no shift gives 0.29, though the three came out in the measured order. From the stack with no layer, which wasn't the check's zero, they were 0.20 V off. The measured values were interpolated or scaled from other doses, and the other elements and quantities are unchecked at this one. No measured shift was compared for Bi.", "limits": "There is no silicon channel, gate metal or fixed charge, and the layer was put at the interface by hand. The potentials have no explicit long-range electrostatics. PET-MAD's energies favour large dipoles more than r²SCAN's do, so it probably exaggerates differences between layers. The slab's free faces can set its gap. The melt's height is fixed by an assumed volume for each oxide, which the added thickness mostly repeats.", "note": "This is one small glass. Its step scatters from glass to glass by 0.6 to 1.2 V, depending on the layer, so only the mean of many is a prediction. A state's shares are as the DFT code divides it among the atoms, and another division would give other shares.", "zero_of_the_shifts": "The blank only adds HfO₂ to HfO₂, which should shift nothing, yet its vacuum step lies 0.41 ± 0.05 V from that of the stack with no layer, for an unknown cause. So the zero of these shifts is unsure by about that much, and those from the blank were mostly more negative than the measured ones.", "threshold_shift_of_all_cells_V": {"mean": -0.987, "standard_error": 0.062, "cells": 127, "mean_from_the_stack_with_no_layer": -0.577}, "r2SCAN": {"vacuum_step_hafnia_less_silica_eV": -0.331, "slab_gap_eV": 3.099, "highest_filled_state_shares": {"O": 0.77, "Si": 0.01, "Hf": 0.01, "Bi": 0.21}, "lowest_empty_state_shares": {"O": 0.46, "Si": 0.01, "Hf": 0.01, "Bi": 0.52}, "threshold_shift_V": -1.418, "largest_force_left_eV_per_angstrom": 0.114, "dopants": {"Bi": {"effective_coordination_number": 3.8, "oxygen_bond_angstrom": 2.214, "share_of_its_oxygens_on_Si": 0.36, "share_of_its_oxygens_on_Hf": 0.39}}, "Si_O_Si_bridges": 43, "oxygens_on_one_Si": 10, "O_O_bonds": 0}, "structure_from_the_learned_potentials": {"cell_angstrom": [10.5, 10.5, 31.0], "elements": "O Si O O O Si Si Si Si O O Si O O O O Si O O O O O O Si O Si O O O O O Si O O O O Si O O Si O O Si O Si Si O O O Si Si Si Si O Si Si O Si O O O Si Si O O O O O O O O O O Hf O O O Hf Hf Hf O O O Hf O O O O Hf Hf Hf Hf O Hf Hf O O O O O Hf Hf O O O Hf Hf Hf O O O O O O O Hf O O O O O O O Hf O O Hf Hf Hf O O Hf O O O O Hf O O O O O O Hf O Bi O Bi Bi O O O O Bi O O O Bi O O Bi Bi O O Bi Bi O Bi O O Bi Bi O O", "tags": "100111011111110000011000110101110111101010111000010100011101000001110001222211122121211111112122112221212221222211121112211212122111221122112212111111111111111111111111111111", "positions_angstrom": [[6.087, 3.581, 12.352], [4.524, 10.298, 5.831], [1.972, 4.996, 6.377], [3.254, 0.21, 9.631], [2.015, 5.398, 10.673], [5.612, 5.133, 11.789], [3.104, 3.962, 6.947], [1.664, 6.085, 14.461], [4.859, 8.083, 11.198], [5.639, 6.686, 11.107], [3.092, 5.276, 14.476], [1.922, 6.882, 11.352], [2.595, 2.795, 10.228], [4.543, 1.535, 11.504], [4.598, 0.019, 7.469], [3.506, 0.895, 5.168], [0.924, 6.164, 6.842], [7.426, 4.479, 6.224], [9.435, 8.549, 8.541], [8.602, 0.159, 9.797], [8.108, 7.358, 12.24], [1.912, 10.171, 6.772], [0.801, 6.593, 8.411], [9.848, 1.529, 6.175], [1.543, 6.795, 12.947], [9.414, 4.779, 14.057], [3.828, 8.836, 5.607], [9.637, 2.079, 11.215], [4.62, 3.964, 6.28], [4.432, 4.544, 10.843], [3.26, 7.744, 11.215], [10.302, 7.425, 9.372], [3.237, 8.404, 8.125], [8.578, 8.54, 18.201], [7.421, 2.517, 9.817], [5.181, 8.936, 12.535], [3.084, 1.322, 10.799], [7.57, 10.186, 7.424], [9.681, 8.658, 14.698], [2.565, 8.672, 6.651], [9.128, 3.213, 14.237], [9.697, 3.078, 6.582], [5.816, 1.997, 12.372], [7.287, 5.032, 10.789], [8.53, 6.058, 11.426], [2.15, 1.126, 6.051], [9.974, 0.565, 7.488], [9.91, 5.659, 6.458], [6.497, 2.114, 6.811], [3.086, 4.335, 10.009], [7.138, 0.727, 6.241], [8.266, 1.457, 10.712], [8.919, 4.444, 6.93], [8.658, 4.427, 8.548], [4.135, 9.626, 8.754], [7.36, 4.059, 9.414], [5.16, 8.945, 9.815], [4.63, 5.798, 14.754], [6.092, 4.233, 8.426], [1.944, 0.898, 11.87], [2.488, 2.455, 6.946], [8.942, 10.105, 8.306], [6.124, 3.7, 6.883], [1.508, 7.546, 6.168], [8.492, 1.073, 5.396], [9.228, 6.441, 10.049], [7.201, 1.164, 11.934], [0.774, 7.823, 10.627], [3.309, 4.565, 8.412], [6.03, 0.002, 5.295], [0.724, 1.404, 5.318], [5.276, 4.912, 15.934], [3.581, 2.714, 24.014], [5.331, 3.831, 24.296], [0.085, 5.241, 23.814], [5.325, 5.202, 25.765], [8.833, 6.633, 21.882], [7.069, 0.306, 21.722], [7.1, 5.534, 21.659], [7.084, 1.248, 25.405], [7.082, 10.491, 23.823], [1.873, 1.389, 21.87], [1.83, 10.452, 25.777], [5.326, 2.859, 20.399], [7.079, 7.965, 24.006], [1.852, 6.622, 21.842], [1.569, 7.044, 15.724], [0.112, 4.14, 20.211], [1.755, 8.113, 20.43], [3.591, 0.258, 21.745], [0.071, 5.524, 21.662], [1.785, 2.877, 20.428], [3.57, 5.242, 23.814], [8.883, 2.798, 20.482], [8.835, 3.83, 24.298], [8.828, 5.204, 25.766], [3.634, 1.567, 20.002], [5.39, 4.085, 22.075], [8.837, 10.452, 25.775], [5.332, 10.452, 25.778], [5.329, 9.082, 24.306], [3.561, 5.466, 21.674], [3.578, 10.49, 23.822], [5.671, 1.49, 13.928], [0.084, 2.715, 24.016], [3.575, 6.493, 25.399], [1.832, 3.832, 24.302], [0.083, 0.242, 21.693], [0.083, 10.492, 23.818], [0.078, 7.966, 24.009], [5.335, 2.395, 25.825], [1.824, 7.645, 25.829], [8.799, 4.102, 22.117], [5.256, 8.286, 18.268], [5.306, 9.342, 22.159], [3.583, 1.245, 25.405], [7.151, 4.225, 20.043], [5.288, 6.607, 21.898], [5.444, 3.244, 18.267], [1.834, 2.394, 25.832], [5.33, 7.642, 25.827], [0.061, 1.635, 20.178], [8.834, 1.368, 21.977], [7.077, 6.495, 25.394], [1.824, 9.34, 22.148], [7.074, 5.241, 23.81], [5.344, 8.09, 20.479], [8.83, 9.083, 24.302], [0.084, 1.244, 25.406], [7.081, 1.704, 20.179], [7.043, 9.841, 15.661], [8.832, 8.119, 20.362], [7.086, 2.716, 24.011], [8.825, 7.645, 25.826], [2.038, 8.308, 18.265], [1.827, 4.105, 22.158], [1.828, 9.083, 24.302], [3.577, 7.966, 24.015], [0.124, 9.413, 20.174], [3.538, 4.088, 20.22], [1.828, 5.203, 25.776], [8.833, 2.395, 25.832], [8.82, 9.34, 22.081], [0.078, 6.497, 25.399], [9.36, 5.089, 12.421], [7.794, 7.728, 14.319], [3.6, 6.864, 19.979], [4.449, 9.453, 14.488], [0.736, 9.524, 13.23], [8.904, 2.843, 18.307], [0.5, 4.938, 14.461], [5.404, 5.722, 13.329], [6.885, 2.444, 16.264], [7.745, 1.213, 14.692], [0.269, 0.224, 17.114], [8.504, 5.794, 14.914], [5.289, 1.398, 21.912], [3.589, 6.991, 17.685], [0.049, 6.931, 20.073], [4.494, 0.571, 17.107], [0.525, 2.448, 12.696], [7.284, 4.192, 17.72], [2.361, 9.689, 14.508], [7.063, 6.956, 20.144], [10.49, 8.598, 16.907], [4.747, 2.651, 16.298], [6.986, 9.458, 20.213], [6.799, 9.848, 17.845], [4.584, 7.364, 15.279], [3.554, 9.436, 20.206], [2.805, 0.317, 18.339], [0.101, 2.295, 17.046], [10.418, 0.847, 13.858], [1.811, 2.496, 18.263]]}, "structure_after_r2SCAN": {"cell_angstrom": [10.5, 10.5, 31.0], "elements": "O Si O O O Si Si Si Si O O Si O O O O Si O O O O O O Si O Si O O O O O Si O O O O Si O O Si O O Si O Si Si O O O Si Si Si Si O Si Si O Si O O O Si Si O O O O O O O O O O Hf O O O Hf Hf Hf O O O Hf O O O O Hf Hf Hf Hf O Hf Hf O O O O O Hf Hf O O O Hf Hf Hf O O O O O O O Hf O O O O O O O Hf O O Hf Hf Hf O O Hf O O O O Hf O O O O O O Hf O Bi O Bi Bi O O O O Bi O O O Bi O O Bi Bi O O Bi Bi O Bi O O Bi Bi O O", "tags": "100111011111110000011000110101110111101010111000010100011101000001110001222211122121211111112122112221212221222211121112211212122111221122112212111111111111111111111111111111", "positions_angstrom": [[6.072, 3.493, 12.236], [4.524, 10.298, 5.831], [1.972, 4.996, 6.377], [3.181, 0.179, 9.566], [1.998, 5.383, 10.636], [5.67, 5.083, 11.665], [3.104, 3.962, 6.947], [1.842, 5.997, 14.293], [4.91, 8.031, 11.1], [5.647, 6.621, 10.924], [3.27, 5.196, 14.148], [1.959, 6.884, 11.273], [2.535, 2.78, 10.187], [4.503, 1.491, 11.357], [4.598, 0.019, 7.469], [3.506, 0.895, 5.168], [0.924, 6.164, 6.842], [7.426, 4.479, 6.224], [9.435, 8.549, 8.541], [8.628, 0.132, 9.797], [8.089, 7.352, 12.212], [1.912, 10.171, 6.772], [0.801, 6.593, 8.411], [9.848, 1.529, 6.175], [1.619, 6.815, 12.868], [9.558, 4.756, 14.0], [3.828, 8.836, 5.607], [9.571, 2.073, 11.247], [4.62, 3.964, 6.28], [4.406, 4.5, 10.827], [3.3, 7.725, 11.087], [10.297, 7.428, 9.362], [3.237, 8.404, 8.125], [8.574, 8.427, 17.862], [7.429, 2.477, 9.74], [5.249, 8.839, 12.446], [3.023, 1.294, 10.724], [7.57, 10.186, 7.424], [9.764, 8.557, 14.573], [2.565, 8.672, 6.651], [9.266, 3.186, 14.114], [9.697, 3.078, 6.582], [5.754, 1.926, 12.252], [7.329, 4.978, 10.786], [8.553, 6.064, 11.412], [2.15, 1.126, 6.051], [9.974, 0.565, 7.488], [9.91, 5.659, 6.458], [6.497, 2.114, 6.811], [3.063, 4.312, 9.997], [7.138, 0.727, 6.241], [8.245, 1.432, 10.674], [8.919, 4.444, 6.93], [8.658, 4.427, 8.548], [4.135, 9.626, 8.754], [7.369, 4.029, 9.395], [5.203, 8.97, 9.766], [4.776, 5.744, 14.542], [6.092, 4.233, 8.426], [1.926, 0.847, 11.812], [2.488, 2.455, 6.946], [8.942, 10.105, 8.306], [6.124, 3.7, 6.883], [1.508, 7.546, 6.168], [8.492, 1.073, 5.396], [9.214, 6.448, 10.017], [7.132, 1.08, 11.821], [0.784, 7.822, 10.598], [3.309, 4.565, 8.412], [6.03, 0.002, 5.295], [0.724, 1.404, 5.318], [5.378, 4.839, 15.721], [3.629, 2.587, 23.63], [5.379, 3.703, 23.912], [0.132, 5.113, 23.43], [5.373, 5.074, 25.381], [8.884, 6.501, 21.513], [7.121, 0.189, 21.356], [7.146, 5.397, 21.292], [7.132, 1.12, 25.021], [7.13, 10.364, 23.439], [1.925, 1.264, 21.469], [1.878, 10.324, 25.393], [5.38, 2.731, 20.035], [7.127, 7.837, 23.622], [1.887, 6.49, 21.489], [1.818, 6.875, 15.613], [0.167, 4.006, 19.815], [1.811, 7.974, 20.092], [3.651, 0.141, 21.378], [0.12, 5.378, 21.282], [1.838, 2.752, 20.04], [3.618, 5.114, 23.43], [8.935, 2.662, 20.095], [8.883, 3.702, 23.914], [8.876, 5.077, 25.382], [3.708, 1.428, 19.62], [5.442, 3.965, 21.695], [8.885, 10.324, 25.391], [5.38, 10.325, 25.394], [5.377, 8.955, 23.922], [3.61, 5.336, 21.307], [3.626, 10.363, 23.438], [5.594, 1.388, 13.785], [0.132, 2.587, 23.632], [3.623, 6.365, 25.015], [1.88, 3.704, 23.918], [0.134, 0.114, 21.3], [0.131, 10.365, 23.434], [0.126, 7.839, 23.625], [5.383, 2.267, 25.441], [1.872, 7.518, 25.445], [8.859, 3.97, 21.731], [5.313, 8.204, 17.929], [5.353, 9.221, 21.783], [3.631, 1.118, 25.021], [7.212, 4.083, 19.681], [5.344, 6.48, 21.549], [5.488, 3.154, 17.944], [1.882, 2.267, 25.448], [5.377, 7.515, 25.443], [0.114, 1.496, 19.772], [8.889, 1.24, 21.587], [7.124, 6.368, 25.01], [1.875, 9.221, 21.766], [7.122, 5.113, 23.426], [5.386, 7.951, 20.133], [8.878, 8.955, 23.918], [0.132, 1.116, 25.022], [7.128, 1.553, 19.786], [7.101, 9.76, 15.338], [8.875, 7.969, 20.025], [7.134, 2.588, 23.628], [8.873, 7.517, 25.442], [2.135, 8.2, 17.962], [1.869, 3.977, 21.769], [1.875, 8.955, 23.918], [3.625, 7.838, 23.631], [0.169, 9.27, 19.787], [3.589, 3.959, 19.851], [1.876, 5.075, 25.392], [8.881, 2.268, 25.448], [8.869, 9.214, 21.704], [0.126, 6.369, 25.015], [9.435, 5.129, 12.384], [7.859, 7.633, 14.322], [3.648, 6.748, 19.664], [4.504, 9.422, 14.378], [0.776, 9.513, 13.148], [8.948, 2.726, 17.928], [0.672, 4.859, 14.312], [5.659, 5.71, 13.188], [6.889, 2.39, 15.941], [7.751, 1.135, 14.44], [0.277, 0.071, 16.897], [8.703, 5.721, 14.946], [5.347, 1.282, 21.55], [3.637, 6.847, 17.336], [0.097, 6.794, 19.69], [4.557, 0.459, 16.716], [0.534, 2.44, 12.661], [7.34, 4.111, 17.373], [2.398, 9.59, 14.411], [7.105, 6.815, 19.775], [10.538, 8.468, 16.763], [4.746, 2.58, 16.024], [7.034, 9.324, 19.857], [6.836, 9.768, 17.596], [4.672, 7.288, 15.089], [3.61, 9.322, 19.841], [2.882, 0.168, 17.988], [0.17, 2.138, 16.723], [10.509, 0.837, 13.866], [1.914, 2.375, 17.886]]}, "run_times": ["melt and quench of 2 cells with the learned potential PET-MAD, 64 runs (174 atoms): 2,103 to 5,799 s each on 4 vCPUs (AMD EPYC, Intel Xeon).", "r²SCAN relaxation, 127 runs (174 atoms): 125 to 728 s each on 16 vCPUs (AMD EPYC, Intel Xeon).", "HSE06 single point, 4 runs (174 atoms): 515 to 901 s each on 16 vCPUs (AMD EPYC)."]}